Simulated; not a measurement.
{"formula": "Ba8RhIn2", "space_group": "C2/m", "property": "electric field gradients and quadrupole couplings", "method": {"name": "r²SCAN", "program": "dft", "known_error": "In our tests on 74 crystals, none a known magnet or with a U, 83 quadrupole couplings lay typically 10% from the measured ones, but small ones can be far off, and in four salts with nearly degenerate d orbitals Fe's Mössbauer splittings were mostly 1.6 to 3 times too large."}, "notes": ["The gradients are for atoms at rest. Vzz is the tensor's principal value of largest size. A coupling is the size of eQVzz/h, for the isotope's tabulated quadrupole moment Q (Stone, IAEA, INDC(NDS)-0833, 2021). A site's number counts its element's sites in the structure's order.", "Spin–orbit coupling is left out, which can move the gradients at and beside In. In our tests it moved some heavy elements' by next to nothing, and Bi's in Bi₂Se₃ by over half.", "The remaining notes are on the crystal's structure and ground state.", "r²SCAN can give a metal moments that are too large, or that the real one lacks, and can choose the wrong order."], "caution": "Some of these results are doubtful; see the notes after them.", "values": {"sites": {"Ba1": {"Vzz_1e21_V_per_m2": 7.11, "asymmetry": 0.18, "isotope": "137Ba", "quadrupole_coupling_size_MHz": 40.6, "highest_NQR_line_MHz": 20.4}, "Ba2": {"Vzz_1e21_V_per_m2": 3.94, "asymmetry": 0.92, "isotope": "137Ba", "quadrupole_coupling_size_MHz": 22.5, "highest_NQR_line_MHz": 12.7}, "Ba3": {"Vzz_1e21_V_per_m2": 5.02, "asymmetry": 0.6, "isotope": "137Ba", "quadrupole_coupling_size_MHz": 28.6, "highest_NQR_line_MHz": 15.1}, "Ba4": {"Vzz_1e21_V_per_m2": null}, "Rh": {"Vzz_1e21_V_per_m2": -4.58, "asymmetry": 0.13}, "In": {"Vzz_1e21_V_per_m2": 8.58, "asymmetry": 0.26, "Vzz_axis": "along b", "isotope": "115In", "quadrupole_coupling_size_MHz": 160, "highest_NQR_line_MHz": 26.5}}}, "structure": {"cell": {"a": 25.916, "b": 4.677, "c": 9.314, "beta": 92.8}, "sites": [["Ba", "4i", 0.1072, 0, 0.5207], ["Ba", "4i", 0.1177, 0, 0.0026], ["Ba", "4i", 0.2604, 0, 0.2752], ["Ba", "4i", 0.4898, 0, 0.7845], ["Rh", "2a", 0, 0, 0], ["In", "4i", 0.3421, 0, 0.718]], "relaxed_in": "r²SCAN", "starting_structure": "a calculated one from the Alexandria database"}, "ground_state": {"method": "r²SCAN", "program": "dft", "energy_above_hull_meV_per_atom": 51, "magnetic_order": "ferrimagnetic", "kind_of_order_is_decided_in_this_method": false}, "notes_on_the_results": {"notes": ["In 10²¹ V/m², Vzz comes out as +3.25 (asymmetry 0.34) at Ba4. That isn't given as a value, since it changes much with the k-points.", "At In, a coarser mesh of k-points changes the gradient by 13%.", "At Ba1, Ba2, Ba3 and Rh, a coarser mesh of k-points may change the gradient by up to a quarter, or by 0.04 × 10²¹ V/m² where it is small.", "The gradients are those of the magnetic state, whose order, uneven filling of the orbitals or slight distortion can give a site a gradient or an asymmetry that the structure's symmetry forbids. Where it makes a site's atoms differ, the largest is given. Vzz runs from +8.26 to +8.58 at In, from +6.37 to +7.11 at Ba1 and from +4.66 to +5.02 at Ba3. An NQR line leaves out the hyperfine field of that order, which would split it.", "Where the asymmetry is near 1, Vzz's sign and axis say little.", "The remaining notes are on the crystal's structure and ground state.", "The magnetic order is undecided, since a rougher run with opposed spins, which are slight within the atomic spheres, ended near or below parallel spins and wasn't followed up.", "In its magnetic order, a distortion shifts atoms by up to 0.09 Å, which is averaged out in the structure that is given."]}, "run_times": {"this_property": ["r²SCAN single point with electric field gradients, with its SCF unconverged, 3 runs (22 atoms, spin-polarised): from 11 min (135 k-points) to 36 min (180 k-points) on 16 vCPUs (AMD EPYC), summing to 67 min.", "r²SCAN single point with electric field gradients, 2 runs (22 atoms, spin-polarised): 21 min (180 k-points) and 27 min (135 k-points) on 32 vCPUs (AMD EPYC).", "r²SCAN single point (22 atoms, 144 k-points, spin-polarised): 73 min on 32 vCPUs (AMD EPYC).", "Together these used 82 vCPU-hours."]}}